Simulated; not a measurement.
{"formula": "Sc6AsSe2S3", "space_group": "C2/m", "property": "plasma frequency and Fermi velocity", "method": {"name": "r²SCAN", "program": "The DFT code and BoltzTraP2 26.3.1", "known_error": "In our tests on 28 metals, its plasma frequencies missed the measured ones by 13% in the median and were mostly too high, most of all in the magnets Fe and FeSn, at 1.7 and 2.6 times the measured."}, "notes": ["BoltzTraP2 interpolated the bands from 6105 irreducible k-points. The sums over the Fermi surface are at 300 K, without spin–orbit coupling. The plasma frequency is Drude's, unscreened. All electrons are taken to have one mean free path λ, which isn't calculated. Correlations that make electrons heavier are left out."], "structure": {"cell": {"a": 6.526, "b": 11.316, "c": 6.555, "beta": 109.41}, "sites": [["Sc", "4i", 0.2309, 0, 0.73], ["Sc", "8j", 0.2494, 0.3386, 0.7304], ["As", "2a", 0, 0, 0], ["Se", "4g", 0, 0.3339, 0], ["S", "2d", 0, 0.5, 0.5], ["S", "4h", 0, 0.1702, 0.5]], "relaxed_in": "r²SCAN", "starting_structure": "a calculated one from the Alexandria database"}, "values": {"plasma_frequency_eV": 3.66, "rms_fermi_velocity_1e5_m_per_s": 4.69, "resistivity_times_mean_free_path_1e-16_ohm_m2": 18.4, "lowest_plasma_frequency_eV": 2.96, "highest_plasma_frequency_eV": 3.98, "resistivity_times_mean_free_path_along_best_axis_1e-16_ohm_m2": 15.9, "resistivity_times_mean_free_path_along_worst_axis_1e-16_ohm_m2": 26.2}, "ground_state": {"method": "r²SCAN", "program": "dft", "energy_above_hull_meV_per_atom": 28, "magnetic_order": "none"}, "notes_on_the_results": {"notes": ["The plasma frequency is 3.98 eV at 4° from the normal to the bc plane, 3.95 along b and 2.96 at 4° from c, with a root mean square of 3.66. On their own k-mesh, these sums have 0.44 states per eV and atom at the Fermi level.", "The resistivity times λ is 15.9 × 10⁻¹⁶ Ω m² at 4° from the normal to the bc plane, 16.0 along b and 26.2 at 4° from c, with a harmonic mean of 18.4."]}, "run_times": {"this_property": ["r²SCAN single point with band energies, 12 runs (12 atoms, 6×6×6 k-mesh): from 13 s (bands at 94 k-points) to 68 s (bands at 1,957 k-points) on 16 vCPUs (AMD EPYC), summing to 7.1 min.", "BoltzTraP2, band interpolation and Boltzmann transport, 4 runs (12 atoms, 6 bands): from 4 s (94 irreducible k-points) to 19 s (1,957 irreducible k-points) on 4 vCPUs (AMD EPYC), summing to 32 s.", "BoltzTraP2, band interpolation and Boltzmann transport (12 atoms, 6 bands, 6,105 irreducible k-points): 1.7 min on 32 vCPUs (AMD EPYC).", "Together these used 2.8 vCPU-hours."]}}